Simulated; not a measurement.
{"material": "amorphous Ge₂₄Se₅₅Te₂₁", "nominal_atomic_percent": {"Ge": 24.0, "Se": 55.0, "Te": 21.0}, "how_its_cells_were_made": "A learned potential (a NEP) cooled 6 melts of about 100 atoms (starting temperature 1200 K) at 0.7 K/ps, under 0.3 GPa, and another, PET-MAD, annealed them. VASP, in r²SCAN+rVV10 without spin, then relaxed each glass's atoms and volume at 0 K. The melts were cooled under a load, which was chosen to bring six trial glasses near their measured densities. So fast a quench leaves more disorder than a real glass has, and the composition may really crystallise or unmix.", "cell": "Number 4 of 6. One cell's values scatter about the glass's.", "atoms_in_the_cell": {"Ge": 24, "Se": 55, "Te": 21}, "structure": {"method": "A learned potential's quench, last relaxed in r²SCAN+rVV10 by our DFT code.", "cubic_cell_side_angstrom": 14.684, "positions_angstrom": {"Ge": [[2.76, 7.85, 5.41], [2.61, 6.28, 1.93], [4.98, 8.11, 7.67], [12.15, 13.6, 12.41], [5.23, 14.61, 3.65], [7.44, 9.51, 13.98], [8.0, 8.34, 2.49], [0.17, 8.23, 1.95], [5.88, 6.38, 0.29], [5.91, 5.1, 9.31], [11.56, 6.94, 4.28], [0.52, 12.86, 4.67], [0.55, 9.51, 13.28], [2.35, 0.87, 3.18], [7.99, 0.01, 5.8], [7.66, 3.17, 7.83], [13.09, 8.26, 10.27], [2.74, 3.74, 10.73], [12.97, 11.1, 3.57], [11.79, 1.0, 9.63], [9.22, 11.63, 11.7], [14.61, 2.44, 8.71], [0.25, 6.09, 12.02], [3.17, 1.05, 8.33]], "Se": [[7.77, 3.87, 10.11], [13.99, 10.22, 11.35], [2.02, 11.17, 14.11], [5.33, 8.42, 13.91], [9.3, 8.05, 4.45], [0.66, 0.55, 4.81], [13.12, 3.15, 6.95], [1.85, 7.59, 12.99], [7.78, 13.26, 12.63], [0.79, 0.29, 8.42], [11.84, 1.09, 7.27], [1.73, 3.97, 8.6], [11.07, 11.6, 13.17], [12.32, 9.09, 8.18], [5.4, 3.88, 7.35], [13.22, 2.61, 10.62], [1.19, 3.95, 12.5], [6.55, 6.42, 2.56], [3.38, 13.44, 2.66], [7.44, 5.29, 13.58], [0.01, 6.59, 9.73], [7.8, 0.82, 8.04], [2.51, 8.68, 2.02], [12.58, 13.46, 10.09], [13.18, 12.15, 5.69], [10.93, 0.94, 12.88], [10.76, 11.37, 2.73], [1.54, 2.24, 1.38], [13.57, 9.39, 0.33], [12.9, 6.15, 13.22], [3.46, 5.45, 4.05], [3.63, 1.57, 10.84], [10.03, 13.51, 5.92], [3.61, 13.29, 8.88], [6.92, 7.16, 8.7], [8.04, 9.57, 11.7], [8.0, 1.79, 4.28], [3.16, 6.68, 7.58], [9.62, 12.19, 9.4], [9.15, 8.32, 0.42], [9.25, 4.29, 6.38], [4.66, 9.75, 9.39], [5.07, 8.96, 5.51], [4.19, 1.99, 4.18], [0.12, 12.09, 2.44], [6.1, 13.28, 5.39], [5.3, 0.12, 14.56], [13.64, 8.78, 4.0], [2.44, 11.72, 5.56], [14.19, 13.45, 13.58], [4.28, 5.53, 10.98], [6.55, 10.24, 2.64], [0.26, 5.86, 1.71], [3.85, 5.14, 0.24], [9.74, 1.08, 10.85]], "Te": [[14.41, 5.94, 6.04], [7.61, 3.3, 0.61], [1.22, 9.94, 6.93], [9.69, 11.12, 5.02], [11.53, 6.17, 1.74], [1.28, 0.33, 12.42], [1.39, 4.18, 4.88], [2.0, 12.75, 10.85], [7.2, 11.65, 8.79], [13.85, 1.38, 1.21], [11.18, 7.0, 11.45], [12.78, 2.34, 3.57], [7.14, 0.52, 1.97], [7.12, 11.74, 0.57], [5.85, 2.29, 13.45], [2.13, 9.78, 9.54], [4.03, 11.67, 12.5], [9.96, 8.1, 8.45], [10.6, 3.83, 2.8], [5.95, 13.35, 10.68], [10.77, 5.41, 8.04]]}}, "density": {"method": "The volume that VASP's r²SCAN+rVV10 gave after the learned potential's quench.", "known_error": "It was about 4% under the measured density in 32 chalcogenide glasses and films.", "g_per_cm3": 4.6}, "thermal_conductivity": {"method": "Calculated by the harmonic theory of Allen and Feldman, in r²SCAN+rVV10 without spin, by our plane-wave PAW DFT code. That relaxed the cell's atoms again at its volume, to 0.003 eV/Å, and found its force constants by perturbation theory, at 300 eV and Γ. They were interpolated to 4×4×4 wavevectors. The long-ranged forces of the Born charges are left out in this cell, where the filled and empty levels at that k-point, which may be a defect's, lie within 0.5 eV, and the levels there are smeared by 0.05 eV. A mode's diffusivity sums its couplings to the others by the heat flux, and we gave that sum's delta function a Gaussian's standard deviation of 0.36 meV, which is four spacings of the lower half of the modes. The modes have Bose–Einstein statistics, and the structure is frozen at every temperature. Anharmonicity, the long free paths of sound waves, any electrons' heat and a film's interfaces are left out.", "known_error": "It usually reads low, and it failed its check on changes. For about 35 chalcogenide glasses and films at room temperature, it gave a median of about 0.75 of the measured value, and 0.6 to 1.15 for eight in ten. Most bulk selenides read about 0.7, as did Ge₂Sb₂Te₅, the best-measured film, while one laboratory's films and two Te-rich glasses mostly read high. It followed the changes among bulk Ge–Ga–Se glasses, but among like tellurides it did worse than assuming none. Other temperatures are unchecked, and many such glasses soften or crystallise below 600 K.", "at_300_k_w_per_m_k": 0.121, "along_x_y_and_z_at_300_k_w_per_m_k": [0.147, 0.124, 0.0924], "by_temperature_w_per_m_k": {"100 K": 0.112, "150 K": 0.117, "200 K": 0.119, "250 K": 0.121, "300 K": 0.121, "400 K": 0.122, "500 K": 0.122, "600 K": 0.122}}, "run_times": ["r²SCAN+rVV10 relaxation, perturbation theory and Allen–Feldman sums in our DFT code (100 atoms): 1,120 s on 16 vCPUs (AMD EPYC)."]}